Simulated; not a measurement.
{"title": "Selective deposition: the packing of a layer of SiMe₃(NMe₂) [(dimethylamino)trimethylsilane] on Ge(100)-(2×1), with one H on each dimer atom", "series": [{"series": "Selective deposition: a layer of SiMe₃(NMe₂) [(dimethylamino)trimethylsilane] on each surface", "what_changes": "the surface"}, {"series": "Selective deposition: a layer of each inhibitor on Ge(100)-(2×1), with one H on each dimer atom", "what_changes": "the inhibitor"}], "layer": "a layer of SiC₃H₉ from SiMe₃(NMe₂), held by Si–Ge bonds, in place of some of the face's H", "equation": "SiMe₃(NMe₂) + H* → SiC₃H₉* + C₂H₇N", "notation": "A star marks what is bound to the surface.", "method": {"slab": "The slab was cut from the bulk crystal, with 7 atomic layers and an H-capped back. The lowest 2 layers and their H are held. For this record DFT relaxed all but the 32 held atoms of the slab's 80 (Ge₅₆H₂₄), in a periodic cell of 11.31 by 11.31 Å at 90° (1.28 nm²) that is 27.5 Å high.", "dft": "Plane-wave PAW DFT, with a cutoff of 510 eV (around which the plane waves fade out), a 2×2 mesh of k-points shifted from Γ by 0.5 and 0.5 of a step, Gaussian smearing of 0.01 eV and a dipole correction. Each gas is one molecule in a box, at the same cutoff. Structures were converged on r²SCAN+rVV10's own forces, nearly always to 0.04 eV/Å, and to 0.1 unless a doubt says otherwise, by our optimiser, in which a learned potential only chooses the next point. Each energy is then a single point with a search for lower electronic states, magnetic ones included. The values in HSE06-D3(BJ), optB88-vdW, rev-vdW-DF2 and ωB97M-V are such single points on r²SCAN+rVV10's structures, and not those methods' own minima or saddles.", "form": "Its form is the product of a first reaction on the clean face: exchange of its NMe₂ with the face's Ge–H.", "search": "Molecules were added one at a time, from 405 starts in all, which the potential PET-MAD (PET-MAD-S 1.6, learned from r²SCAN without spin), with D3(BJ) added, relaxed and ranked. In that search each took the lowest site that was left, and the earlier ones kept theirs, though DFT may have preferred other sites at each coverage. The best were also annealed from 450 K with a second learned potential. At each listed coverage DFT took a few steps from the best few of each search, and relaxed the lowest. A lower packing may exist."}, "known_errors": ["This method's transition states missed our check against measurements: r²SCAN+rVV10 put 18 of 19, mostly of small molecules on silicon and metals, lower against the gas than experiments do, and was off by 0.38 eV on average (76% of their mean size, or 3.7 decades in a rate at 250 °C), and rev-vdW-DF2 by 0.30 eV (59%). A second check judged r²SCAN+rVV10's mean errors by pass marks that we fixed beforehand. Its measurements are mostly of small molecules, and its desorptions mostly of weakly bound ones, near 200 K. The 55 free-energy barriers to desorption from metals were 22% off, mostly too high, which passes, but is no better than guessing one value for all (rev-vdW-DF2 was 30% off, mostly too low, and misses). Without Au and Ag r²SCAN+rVV10's error is 32%, which would miss. The 31 on bare oxides and graphite were 18% off, which passes (rev-vdW-DF2 was 29% off, and misses). The 20 prefactors of desorption were 1.5 decades off, mostly too high, which only just passes, but is no better than guessing one value for all. The 16 free-energy barriers to a first reaction on metals were 26% off, mostly too low, which misses (rev-vdW-DF2 was 26% off, mostly too low, and misses). The 14 free-energy barriers to a layer's decomposition on metals were 51% off, mostly too high, which misses, and is no better than guessing one value for all (rev-vdW-DF2 was 50% off, and misses). The worst was four times too high, in a perfect layer that left its fragments no free site, and 3 more layers gave no value. The 10 chances that a precursor reacts at a collision were 4.2 decades off, too high in 8, which misses, and is no better than guessing one value for all (rev-vdW-DF2 was 4.0 decades off, too high in 8, and misses). About half of those references are our estimates from the dose that saturates a face, whereas the calculation is for its best site. The 12 chances that H₂ or CH₄ reacts at a collision with a metal were 1.6 decades off, too high in 12, which passes (rev-vdW-DF2 was 1.0 decades off, too high in 10, and passes). The 43 full layers' densities were 27% off, which misses. On metals the outcome was right for 42 of 43 molecules that react on heating, and 18 of 27 that leave whole, which misses. Another 5 of its slowest cases hadn't ended. No rate was checked for a precursor of Mo, Ru or Hf, on a native oxide, or for any precursor on a layer.", "Of 30 random early layers that were searched again, twice as hard and from another seed, 28 (nine on conductors) were compared in r²SCAN+rVV10, as the other two had since been given another form. The full layer's count changed in 10 (36%), by one molecule in seven and by two in three, so its density is rough. At the same coverage the mean energy of adding moved by 0.05 eV on average (4% of its mean size), either way. The first molecule's moved by over 0.1 eV in five, and by 0.69 eV (32%) at most.", "Every molecule takes one form, that of the first on the clean face, and counts only if it lies about as close to the face as that. Later reactions, such as further bonds to the face or cross-links, are left out, as are the barriers to adding each molecule. The cell holds a whole number of molecules, so the density comes in steps of 0.78 per nm². A real layer has disorder and gaps that so small a cell can't show.", "Energies are electronic ones, extrapolated to no smearing, with no zero-point, thermal or entropy terms and no spin–orbit coupling. They hold for this slab and coverage, and the slab's size wasn't varied for this case.", "These are calculated steps on ideal slabs, and no forecast of whether or where a film grows, even where the methods agree. A rule that we built on such steps called 22 of 50 published cases of selective deposition rightly (44%), where always saying “no selectivity” gets 25.", "Our H-terminated Ge(100) is taken to keep all its H, but a dimer's loss of H₂ costs only 1.3 eV on average in r²SCAN+rVV10. So a hot face has some bare dimers, whose reactions are left out, and can outweigh those that are given."], "coverages": {"about": "An energy of adding is the equation's, for each molecule that was added since the row before, and is negative where that is favourable. Heights are those of each molecule's top atom above the clean face's four highest heavy atoms. The hidden share and the widest opening (a circle's diameter) are of the molecules' van der Waals spheres, seen from straight above. The spacing is the mean distance to the nearest molecule's foot. Charges are Bader's, for each molecule's largest fragment. All but the energies are r²SCAN+rVV10's.", "in_order": [{"molecules": 0, "per_nm2": 0.0, "dipole_e_Å": -0.01, "levels_from_the_vacuum_eV": {"highest_filled": -4.93, "lowest_empty": -3.54}}, {"molecules": 1, "per_nm2": 0.8, "energy_of_adding_eV": {"r²SCAN+rVV10": -0.1, "rev-vdW-DF2": -0.12, "optB88-vdW": -0.19, "HSE06-D3(BJ)": -0.35, "ωB97M-V": -0.12}, "bonds_to_the_face": {"Si–Ge": {"for_each_molecule": 1.0, "mean_Å": 2.4}}, "heights_Å": [4.6], "spacing_Å": 11.3, "hidden_share": 0.24, "widest_opening_Å": 8.8, "charge_e": 0.32, "dipole_e_Å": 0.22, "levels_from_the_vacuum_eV": {"highest_filled": -4.6, "lowest_empty": -3.22}}, {"molecules": 2, "per_nm2": 1.6, "bonds_to_the_face": {"Si–Ge": {"for_each_molecule": 1.0, "mean_Å": 2.4}}, "heights_Å": [4.5, 4.5], "spacing_Å": 8.0, "hidden_share": 0.49, "widest_opening_Å": 4.6, "charge_e": 0.3, "dipole_e_Å": 0.39, "levels_from_the_vacuum_eV": {"highest_filled": -4.36, "lowest_empty": -3.0}}, {"molecules": 3, "per_nm2": 2.3, "bonds_to_the_face": {"Si–Ge": {"for_each_molecule": 1.0, "mean_Å": 2.4}}, "heights_Å": [4.3, 4.3, 4.5], "spacing_Å": 5.6, "hidden_share": 0.72, "widest_opening_Å": 4.1, "charge_e": 0.28, "dipole_e_Å": 0.51, "levels_from_the_vacuum_eV": {"highest_filled": -4.21, "lowest_empty": -2.84}}, {"molecules": 4, "per_nm2": 3.1, "is": "the full layer", "bonds_to_the_face": {"Si–Ge": {"for_each_molecule": 1.0, "mean_Å": 2.4}}, "heights_Å": [4.1, 4.2, 4.2, 4.4], "spacing_Å": 5.5, "hidden_share": 0.92, "widest_opening_Å": 1.2, "charge_e": 0.26, "dipole_e_Å": 0.62, "levels_from_the_vacuum_eV": {"highest_filled": -4.04, "lowest_empty": -2.7}}, {"molecules": 5, "per_nm2": 3.9, "is": "one more than the full layer", "bonds_to_the_face": {"Si–Ge": {"for_each_molecule": 1.0, "mean_Å": 2.45}}, "heights_Å": [4.2, 4.4, 4.7, 4.8, 4.9], "spacing_Å": 4.3, "hidden_share": 0.97, "widest_opening_Å": 1.0, "charge_e": 0.17, "dipole_e_Å": 0.67, "levels_from_the_vacuum_eV": {"highest_filled": -3.96, "lowest_empty": -2.67}}]}, "full_layer": {"criterion": "By our own criterion the layer is full once further molecules would each gain over 0.5 eV less than the first, on average. That is the least limit that we use.", "molecules": 4, "per_nm2": 3.1, "count_by_each_method_among_the_listed_coverages": {"r²SCAN+rVV10": 4, "rev-vdW-DF2": 3, "optB88-vdW": 4, "HSE06-D3(BJ)": 3, "ωB97M-V": 4}}, "values": [{"quantity": "the energy of adding the first molecule", "eV": {"r²SCAN+rVV10": -0.1, "rev-vdW-DF2": -0.12, "optB88-vdW": -0.19, "HSE06-D3(BJ)": -0.35, "ωB97M-V": -0.12}, "agreement": "The slab's 5 methods with dispersion agree on the sign, and span 0.25 eV, or 250% of r²SCAN+rVV10's value."}, {"quantity": "the mean energy of adding a molecule, up to the full layer", "eV": {"r²SCAN+rVV10": 0.07, "rev-vdW-DF2": 0.07, "optB88-vdW": -0.02, "HSE06-D3(BJ)": -0.15, "ωB97M-V": 0.04}, "agreement": "The slab's 5 methods with dispersion disagree on the sign, and span 0.22 eV, or 314% of r²SCAN+rVV10's value."}], "structure": {"about": "The full layer as r²SCAN+rVV10 relaxed it, in Å, without the hydrogens on carbon. The vacuum lies along +z.", "cell_in_the_plane": [[11.31, 0.0], [0.0, 11.31]], "molecules": ["Si 2.70 2.96 17.56; C 3.55 2.11 19.02; C 3.06 4.78 17.71; C 0.88 2.59 17.71", "Si 8.35 8.62 17.60; C 7.49 7.38 18.72; C 9.59 9.48 18.71; C 7.10 9.86 17.01", "Si 2.53 8.67 17.67; C 4.21 7.96 18.10; C 2.42 10.36 18.46; C 1.12 7.64 18.33", "Si 8.30 3.12 17.67; C 9.34 4.53 18.33; C 6.61 3.24 18.46; C 9.01 1.45 18.09"], "atoms_of_the_face_that_they_are_bonded_to": "Ge 9.10 7.87 15.42; Ge 7.98 3.37 15.31; Ge 2.29 8.99 15.31; Ge 3.31 2.35 15.32"}, "notes_on_the_results": {"doubts": ["By r²SCAN+rVV10 this form wouldn't be taken up in 100 s at 100 Pa and then stay for a second, between 100 and 300 °C, so the layer may not form.", "At 200 °C, with the inhibitor at 100 Pa and what it gives off at 0.1 Pa, this layer's free energy is about 0.3 eV a cell above that of a layer of 2 molecules, by r²SCAN+rVV10 and a lone molecule's thermal terms. So it would fill only with more of the inhibitor, or less of that gas."]}, "run_times": ["search for a layer's packing with the learned potential PET-MAD and D3(BJ), 5 runs (93 to 145 atoms): 184 to 367 s each on 32 vCPUs (AMD EPYC, Intel Xeon).", "r²SCAN+rVV10 relaxation, with the learned potential PET-MAD choosing the steps, 3 runs (80 to 116 atoms): 39 to 185 s each on 16 vCPUs (AMD EPYC, Intel Xeon).", "r²SCAN+rVV10 single point, with a search for lower electronic states, 8 runs (80 to 140 atoms): 110 to 298 s each on 16 vCPUs (AMD EPYC, Intel Xeon).", "anneals by molecular dynamics, and relaxations with a learned potential, and not DFT, 5 runs (92 to 140 atoms): 106 to 165 s each on one shared H100.", "r²SCAN+rVV10 start of a relaxation, with the learned potential PET-MAD choosing the steps, 25 runs (92 to 140 atoms): 48 to 401 s each on 16 vCPUs (AMD EPYC, Intel Xeon).", "r²SCAN+rVV10 relaxation of a molecule in the DFT code, with the learned potential PET-MAD choosing the steps, 2 runs (10 to 22 atoms): 33 to 45 s each on 8 vCPUs (AMD EPYC).", "r²SCAN+rVV10 single point of a molecule in the DFT code, with a search for lower electronic states, 2 runs (10 to 22 atoms): 31 to 36 s each on 8 vCPUs (AMD EPYC).", "search for a layer's weakest molecule with the learned potential PET-MAD and D3(BJ) (132 atoms): 57 s on 16 vCPUs (AMD EPYC).", "rev-vdW-DF2 single point, with a search for lower electronic states, 7 runs (80 to 140 atoms): 103 to 555 s each on 16 vCPUs (AMD EPYC, Intel Xeon).", "optB88-vdW single point, with a search for lower electronic states, 7 runs (80 to 140 atoms): 68 to 288 s each on 16 vCPUs (AMD EPYC, Intel Xeon).", "HSE06-D3(BJ) single point, with a search for lower electronic states, 7 runs (80 to 140 atoms): 585 to 2,210 s each on 16 vCPUs (AMD EPYC, Intel Xeon).", "ωB97M-V single point, with a search for lower electronic states, 7 runs (80 to 140 atoms): 2,177 to 7,080 s each on 16 vCPUs (AMD EPYC, Intel Xeon).", "rev-vdW-DF2 single point of a molecule in the DFT code, with a search for lower electronic states, 2 runs (10 to 22 atoms): 44 to 46 s each on 8 vCPUs (AMD EPYC, Intel Xeon).", "optB88-vdW single point of a molecule in the DFT code, with a search for lower electronic states, 2 runs (10 to 22 atoms): 46 to 47 s each on 8 vCPUs (AMD EPYC, Intel Xeon).", "HSE06-D3(BJ) single point of a molecule in the DFT code, with a search for lower electronic states (22 atoms): 19 s on 16 vCPUs (AMD EPYC).", "ωB97M-V single point of a molecule in the DFT code, with a search for lower electronic states (22 atoms): 87 s on 16 vCPUs (AMD EPYC).", "HSE06-D3(BJ) single point of a molecule in the DFT code, with a search for lower electronic states (10 atoms): 54 s on 8 vCPUs (Intel Xeon).", "ωB97M-V single point of a molecule in the DFT code, with a search for lower electronic states (10 atoms): 130 s on 8 vCPUs (Intel Xeon)."]}